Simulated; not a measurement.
{"formula": "Cs2H6TeO6Cl2", "space_group": "P2_1/c", "property": "Seebeck coefficient against doping and temperature", "of": {"carriers": "electrons"}, "method": {"name": "Boltzmann equation at a constant relaxation time, on HSE06's bands with spin–orbit coupling, as our own script fitted them to its levels and r²SCAN's", "program": "The DFT code and BoltzTraP2 26.3.1", "known_error": "In our only tests with gaps over 1 eV in r²SCAN, on three oxides and TiCoSb, whose gaps reach 2.2 eV, it fell short of all 14 measured coefficients, typically by a third. Our checks add no k-points between the lines that a note describes, so a value can occasionally be off by several times what they show, above all where many bands cross near an edge, as in a supercell."}, "notes": ["Each mass is that of one parabolic band with as many electrons and the same conductivity or Seebeck coefficient.", "The values without an axis are for grains of all orientations side by side. In so low a symmetry the axes are the conductivity's principal ones, which are found anew at each doping and temperature.", "While one sign of carrier conducts, the coefficient depends on how the relaxation time changes with energy, and not on its length. The second set of values has scattering in proportion to the density of states, which in doped crystals missed measurements by more, nearly always falling short, and sometimes had the wrong sign.", "The highest power factor is sought among the dopings of 10¹⁷ to 10²¹ per cm³ that give the coefficient the carriers' own sign, and leave the Fermi level within 0.5 eV of the gap.", "Doping only moves the Fermi level in the static crystal's bands, which is crude at 10²¹ per cm³. Phonon drag and polarons are left out, and whether the crystal can be so doped or so heated isn't calculated.", "The remaining notes are on the crystal's structure and ground state.", "The gap in r²SCAN is typically 20 to 30% too narrow, by our tests."], "structure": {"cell": {"a": 6.282, "b": 11.191, "c": 7.923, "beta": 107.83}, "sites": [["Cs", "4e", 0.2417, 0.1301, 0.5577], ["H", "4e", 0.1556, 0.6429, 0.3315], ["H", "4e", 0.2188, 0.6534, 0.6999], ["H", "4e", 0.3821, 0.0795, 0.0744], ["Te", "2a", 0, 0, 0], ["Cl", "4e", 0.3774, 0.6692, 0.1877], ["O", "4e", 0.0168, 0.6406, 0.3654], ["O", "4e", 0.1733, 0.5723, 0.7213], ["O", "4e", 0.2643, 0.0674, 0.9613]], "relaxed_in": "r²SCAN", "starting_structure": "a measured one from the Crystallography Open Database"}, "values": {"net_doping_per_cm3": [1e+18, 1e+19, 1e+20, 1e+21], "seebeck_coefficient_microvolt_per_K": {"300 K": [-457, -263, -99, -20], "600 K": [-550, -353, -169, -35], "900 K": [-603, -406, -214, -51]}, "seebeck_coefficient_with_scattering_by_density_of_states_microvolt_per_K": {"300 K": [-407, -214, -58, 20], "600 K": [-491, -295, -112, 25], "900 K": [-542, -345, -154, 12]}, "seebeck_coefficient_by_axis_microvolt_per_K": {"best conducting": {"300 K": [-457, -263, -100, null], "600 K": [-550, -353, -169, null], "900 K": [-602, -405, -213, null]}, "second": {"300 K": [-457, -263, -100, null], "600 K": [-552, -355, -172, null], "900 K": [-608, -410, -219, null]}, "third": {"300 K": [-456, -262, -98, null], "600 K": [-547, -350, -166, -31], "900 K": [-600, -402, -210, -47]}}, "conductivity_over_relaxation_time_1e18_per_ohm_m_s": {"300 K": [0.035, 0.35, 3.2, 17], "600 K": [0.031, 0.3, 2.8, 15], "900 K": [0.025, 0.25, 2.3, 13]}, "conductivity_over_relaxation_time_by_axis_1e18_per_ohm_m_s": {"best conducting": {"300 K": [0.038, 0.37, 3.4, 19], "600 K": [0.033, 0.33, 3.0, 16], "900 K": [0.027, 0.27, 2.5, 13]}, "second": {"300 K": [0.034, 0.34, 3.1, null], "600 K": [0.03, 0.3, 2.8, null], "900 K": [0.025, 0.25, 2.3, null]}, "third": {"300 K": [0.033, 0.33, 3.0, 15], "600 K": [0.029, 0.28, 2.6, 13], "900 K": [0.023, 0.23, 2.1, 11]}}, "fermi_level_above_the_conduction_band_bottom_eV": {"300 K": [-0.07, -0.01, 0.09, 0.34], "600 K": [-0.21, -0.08, 0.06, 0.32], "900 K": [-0.37, -0.19, 0.01, 0.29]}, "conductivity_mass_in_electron_masses": {"300 K": [0.81, 0.82, 0.89, 1.6], "600 K": [0.92, 0.93, 1.0, 1.8], "900 K": [1.1, 1.1, 1.2, 2.2]}, "seebeck_mass_in_electron_masses": {"300 K": [0.75, 0.75, 0.77, 0.66], "600 K": [0.77, 0.77, 0.78, 0.58], "900 K": [0.78, 0.78, 0.78, 0.57]}, "highest_power_factor_over_relaxation_time_1e10_W_per_m_K2_s": {"300 K": 3.3, "600 K": 8.1, "900 K": 11}, "doping_at_that_power_factor_per_cm3": {"300 K": 5e+19, "600 K": 1e+20, "900 K": 2e+20}, "seebeck_coefficient_at_that_power_factor_microvolt_per_K": {"300 K": -139, "600 K": -153, "900 K": -173}, "gap_of_these_bands_eV": 5.2}, "ground_state": {"method": "r²SCAN", "program": "dft", "energy_above_hull_meV_per_atom": 0, "magnetic_order": "none"}, "notes_on_the_results": {"notes": ["The bands are r²SCAN's, corrected by a fit to HSE06's own levels at 36 k-points. Near the edges the fit misses a point that is left out of it by about 1 meV, on average.", "The bands have a gap of 5.20 eV, against a gap of 4.28 eV in r²SCAN with spin–orbit coupling.", "Within 0.3 eV of their bottom, the conduction bands have minima at Γ (one valley).", "The sums count the calculated bands' states within 1.2 eV of the band edges, with BoltzTraP2's limit on the Fermi function's argument (fd._FD_XMAX) set to 60. For the second set, our script finds the mean squared velocity at each energy in bins of 0.005 meV, on up to eight randomly shifted k-meshes.", "BoltzTraP2 interpolated the bands from 196 k-points that symmetry leaves distinct, and misses further points near the edges by about 1 meV. The crystal's lattice planes lie up to 11.2 Å apart, so each k-point near a band edge was put on a line of 12 across the zone, at right angles to those planes. As a check, the sums were repeated with lines of half as many, and with a Fourier series that is smoother from one line to the next, each time with other random shifts. That changes the given tables of Seebeck coefficients and conductivities by 5% or less, with a coefficient's size taken as at least 86 μV/K and at most 500. Any that it changes by over 5%, or doesn't give, is null, as is an axis's coefficient wherever its conductivity is. So is any mass or power factor that rests on one, or itself changes by over 10%, or whose best doping isn't settled."]}, "run_times": {"this_property": ["r²SCAN+SOC single point with band energies, 4 runs (34 atoms, 20 k-points): from 10 s (bands at 6 k-points) to 80 s (bands at 43 k-points) on 16 vCPUs, summing to 2.2 min.", "Gaussian-process model of a hybrid's correction to the bands, 3 runs: 1 s each on 4 vCPUs (AMD EPYC), summing to 3 s.", "HSE06+SOC single point with band energies, 3 runs (34 atoms, 8 k-points, light settings): from 2.8 min (bands at 9 k-points) to 4.0 min (bands at 12 k-points) on 32 vCPUs (Intel Xeon), summing to 11 min.", "r²SCAN+SOC single point with band energies, 2 runs (34 atoms, 20 k-points, bands at 69 k-points): 2.6 to 4.5 min each on 16 vCPUs (Intel Xeon).", "BoltzTraP2, band interpolation and Boltzmann transport, 3 runs (34 atoms, 20 bands): from 16 s to 19 s (both of those: 196 irreducible k-points) on 4 vCPUs (AMD EPYC), summing to 51 s.", "BoltzTraP2, band interpolation and search for valleys (34 atoms, 20 bands, 64 irreducible k-points): 3 s on 4 vCPUs (AMD EPYC).", "Together these used 8.2 vCPU-hours."]}}